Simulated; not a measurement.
{"material": "amorphous Si₃N₄", "defect": "Cu in place of Si", "method": "These results are calculated by density functional theory, in the hybrid HSE06 unless a key names another functional. The film is modelled by 6 periodic cells, with no surface, which were chosen from 32 for a low energy, a wide gap and few dangling bonds. First learned NEP potentials quenched them from the melt at about 20 K/ps and a chosen density, with springs against gas molecules, and the learned PET-MAD-S 1.6 annealed those. r²SCAN then aged each by keeping whichever of over 100 local disturbances lowered it, and r²SCAN+rVV10 relaxed it to zero stress. Plain r²SCAN then relaxed its atoms once more. Each site is a random Si atom of a cell. The film only relaxes about the defect, and isn't melted or annealed with it, so an impurity that was there during growth may be bonded otherwise. Our plane-wave PAW DFT code relaxed each charge at fixed volume and spin, first in r²SCAN (500 eV) from distorted starts and from the neighbouring charges' structures, and then in HSE06 (450 eV) from the best of those, at Γ. Spin–orbit coupling and zero-point motion are left out. Charged cells have Kumagai and Oba's correction, and vertical levels that of Gake et al., both in our own code, with the film's dielectric constants from perturbation theory in r²SCAN, at Γ in one to three of its cells.", "known_error": "In our tests, mostly on vacancies, H and main-group guests in oxides and nitrides, a site's thermodynamic level in HSE06 moved by 0.05 eV in VASP at the same structures (root mean square), by 0.2 in a cell four times as large, and by 0.2 with 60% more starts, which moved a mean of six sites by 0.1. Most hardly moved, and a few by 1 eV or more. Those starts moved HSE06's vertical levels by 0.4 eV, and formation energies in both HSE06 and r²SCAN by 0.2, apart from two sites in Si₃N₄. Where we compared them, HSE06's gaps of such cells lay from about 1.5 eV under measured ones (SiO₂ and AlN) to about 1 over (Nb₂O₅), so whether a level near an edge is in a real film's gap isn't settled.", "check_against_measurements": "We found no measured level of an identified defect in an amorphous nitride. In HSE06, eleven vertical levels in amorphous oxides were 0.9 eV from measured absorption, photoemission and detrapping energies (root mean square), which misses our bar of 0.6, though an absorption also has the attraction that these leave out. The error in a change was 1.2 eV, against 2.1 for predicting none. HSE06's thermodynamic levels in two silicate glasses failed against redox potentials in melts: under 80% of pairs were in order, and changes were worse than predicting none. A melt compensates each charge and these cells don't, and the errors follow the defect's charge, by about 1 eV for each unit.", "definitions": "A level is the Fermi level at which two relaxed charges are equal in energy, whatever barrier lies between them. A vertical level keeps the atoms of its first charge, and has no attraction between electron and hole. Each method's edges are its own highest filled and lowest empty levels of the same cell with nothing added. They can be tail states, and they and the film's own traps can lie on the miscoordinated atoms that a fast quench leaves. U is the level at which a charge gains an electron less that at which it loses one. It is given only at sites where every carrier is on or beside the defect, and the spin on the Cu changes in both steps with no bond between anions made or broken, so its mean needn't be the difference of the mean levels. A carrier counts as spread if under about half of it lies in a sphere of 15 atoms' volume. So small a cell can't hold a shallow, hydrogen-like state. A state with no unpaired electron is spin-restricted. Each method has its own state of each charge, which is the lowest that it found, except that one with a spread carrier has to be 0.7 eV lower to count, and one with a carrier trapped elsewhere 0.5 eV. Charges that weren't tried can be lower, as the film itself can trap further carriers. A bond is any contact within 0.45 Å of the covalent radii's sum that no third atom bridges at over 80°. Formation energies have the Fermi level at the method's own valence edge, and exchange atoms with fcc Cu and Si. They leave out what the glass itself gained, where undoing the defect shows a gain. If the Cu held all the change, its formal valence would be the charge plus 4. An atom's spin or share is that in its Voronoi cell.", "charges_tried": ["0", "−1", "−2", "−3"], "site": "3 of 6", "place_angstrom": [8.83, 8.81, 6.04], "bonds_of_the_Si_that_was_there_in_r2scan": "N at 1.68, N at 1.70, N at 1.71, N at 1.81 Å", "the_host_cells_atoms_by_number_of_bonds_in_r2scan": {"N": {"2": 2, "3": 58, "4": 4}, "Si": {"4": 46, "5": 2}}, "structure_before_relaxing_made_from_the_r2scan_host": {"lattice_angstrom": [[10.363, -0.041, -0.136], [-0.044, 10.863, -0.003], [-0.137, -0.004, 10.615]], "positions_angstrom": {"N1": [3.04, 2.51, 8.43], "N2": [-0.09, 9.05, 1.24], "N3": [1.96, 9.87, 6.26], "N4": [-0.07, 11.38, 4.75], "N5": [0.28, 3.41, 8.57], "N6": [6.81, 1.57, 6.49], "N7": [0.49, 6.35, 8.91], "N8": [5.92, 7.85, 3.99], "N9": [4.31, 0.57, 6.84], "N10": [3.05, 3.86, 4.14], "N11": [4.93, 1.54, 4.39], "N12": [10.06, 4.34, 0.41], "N13": [9.51, 6.53, 1.94], "N14": [2.11, 1.58, 4.83], "N15": [7.26, 5.48, 0.38], "N16": [8.99, 7.84, 4.51], "N17": [4.69, 0.67, 9.92], "N18": [4.78, 9.0, 10.05], "N19": [0.64, 0.8, 7.42], "N20": [9.69, 5.72, 6.24], "N21": [2.15, 7.24, 5.91], "N22": [6.83, 2.34, 9.8], "N23": [4.6, 6.34, 0.4], "N24": [0.63, 3.12, 2.92], "N25": [9.13, 1.8, 0.97], "N26": [2.05, 4.66, 6.71], "N27": [8.69, 7.51, 9.84], "N28": [7.23, 5.23, 6.66], "N29": [8.1, 3.93, 2.38], "N30": [4.66, 8.51, 6.81], "N31": [4.69, 3.41, 6.43], "N32": [3.4, 6.92, 8.5], "N33": [0.88, 5.75, 4.14], "N34": [4.54, 5.79, 5.53], "N35": [4.69, 3.61, 0.44], "N36": [1.81, 2.39, 0.62], "N37": [10.05, 8.76, 7.19], "N38": [7.55, 8.2, 1.79], "N39": [2.55, 10.18, 0.77], "N40": [6.65, 3.65, 4.76], "N41": [8.69, -0.62, 2.88], "N42": [6.31, 1.79, 1.8], "N43": [3.6, 1.41, 2.37], "N44": [8.1, 1.71, 3.92], "N45": [7.56, 7.81, 6.54], "N46": [8.73, 0.95, 8.56], "N47": [0.87, 8.62, 3.64], "N48": [9.04, 2.95, 6.47], "N49": [3.75, 7.38, 2.89], "N50": [0.96, 0.48, 2.42], "N51": [7.62, 5.99, 4.08], "N52": [3.59, 9.48, 4.52], "N53": [2.67, 10.45, 8.66], "N54": [5.63, 10.14, 2.57], "N55": [8.56, 5.0, 8.76], "N56": [6.17, 7.05, 8.76], "N57": [2.23, 7.42, 0.35], "N58": [7.39, 10.55, 0.2], "N59": [5.56, 5.2, 2.7], "N60": [2.22, 4.71, 9.71], "N61": [8.18, 10.38, 5.86], "N62": [0.71, 9.08, 9.41], "N63": [2.53, 4.99, 1.76], "N64": [6.62, 9.94, 8.14], "Si65": [9.86, 1.98, 7.73], "Si66": [3.51, 10.14, 10.1], "Si67": [7.54, 6.21, 9.46], "Si68": [3.42, 2.16, 3.93], "Si69": [7.61, 0.29, 7.33], "Si70": [-0.07, 7.1, 3.56], "Si71": [3.61, 1.02, 8.36], "Si72": [1.25, 0.56, 5.87], "Si73": [4.93, 6.43, 3.76], "Si74": [6.28, 8.32, 7.52], "Si75": [5.98, 10.22, 9.72], "Si76": [1.0, 5.84, 5.91], "Si77": [5.22, 0.94, 2.8], "Si78": [3.81, 9.92, 6.21], "Si79": [7.52, 7.58, 3.44], "Si80": [2.05, 8.69, 4.9], "Si81": [8.7, 0.21, 4.36], "Si82": [7.75, 2.52, 5.39], "Si83": [1.98, 3.71, 8.28], "Si84": [2.07, 6.41, 9.5], "Si85": [8.74, 4.54, 7.14], "Si86": [10.15, 4.77, 9.37], "Si87": [2.92, 3.82, 0.46], "Si88": [9.01, 7.86, 0.9], "Si89": [2.27, 0.89, 1.43], "Si90": [0.0, 9.91, 2.71], "Si91": [6.99, 4.6, 3.44], "Si92": [5.61, 5.08, 0.93], "Si93": [0.8, 1.6, 3.7], "Si94": [5.21, 1.77, 6.05], "Si95": [1.71, 4.5, 3.22], "Si96": [7.26, 9.9, 1.81], "Si97": [1.07, 9.98, 7.97], "Si98": [3.63, 7.11, 6.8], "Si99": [0.2, 2.86, 1.2], "Si100": [5.88, 4.57, 6.0], "Si101": [3.42, 4.32, 5.73], "Si102": [7.94, 2.22, 2.23], "Si103": [5.66, 2.2, 0.15], "Si104": [3.22, 6.58, 1.46], "Si105": [8.75, 5.05, 1.27], "Si106": [4.71, 7.31, 9.63], "Si107": [1.38, 8.93, 0.37], "Si108": [10.0, 7.84, 8.69], "Si109": [8.15, 6.4, 5.68], "Si110": [8.03, 1.26, 10.16], "Si111": [4.7, 8.87, 3.36], "Cu112": [8.83, 8.81, 6.04]}}, "gap_in_hse06_ev": 4.19, "gap_in_r2scan_ev": 3.3, "levels": [{"charges": "0/−1", "above_valence_edge_in_hse06_ev": 1.89, "below_conduction_edge_in_hse06_ev": 2.3, "above_valence_edge_in_r2scan_ev": 0.88}, {"charges": "−1/−2", "above_valence_edge_in_hse06_ev": 1.7, "below_conduction_edge_in_hse06_ev": 2.49, "above_valence_edge_in_r2scan_ev": 1.46, "notes_on_hse06": ["Here the spin changes on the atoms beside the Cu, and hardly on the Cu itself."]}, {"charges": "−2/−3", "above_valence_edge_in_hse06_ev": 3.37, "below_conduction_edge_in_hse06_ev": 0.81, "above_valence_edge_in_r2scan_ev": 2.75}, {"charges": "0/−2", "above_valence_edge_in_hse06_ev": 1.79, "below_conduction_edge_in_hse06_ev": 2.39, "above_valence_edge_in_r2scan_ev": 1.17}], "vertical_levels": [{"from_charge": "0", "to_charge": "−1", "above_valence_edge_in_hse06_ev": 2.6, "below_conduction_edge_in_hse06_ev": 1.59}, {"from_charge": "−1", "to_charge": "−2", "above_valence_edge_in_hse06_ev": 2.42, "below_conduction_edge_in_hse06_ev": 1.76}, {"from_charge": "−2", "to_charge": "−1", "above_valence_edge_in_hse06_ev": 0.9, "below_conduction_edge_in_hse06_ev": 3.29}, {"from_charge": "−2", "to_charge": "−3", "above_valence_edge_in_hse06_ev": 3.98, "below_conduction_edge_in_hse06_ev": 0.21}, {"from_charge": "−3", "to_charge": "−2", "above_valence_edge_in_hse06_ev": 2.59, "below_conduction_edge_in_hse06_ev": 1.6}], "states_in_hse06": [{"charge": "0", "unpaired_electrons": 1, "carriers": "on or beside the defect", "lowest_of_the_charges_tried_at_fermi_levels": "below 1.79 eV", "formation_energy_in_r2scan_ev": 6.27, "bonds_of_the_added_Cu": "N at 1.85, N at 1.93, N at 1.99 Å", "new_bonds_between_anions": ["N37–N45 at 1.38 Å"], "atoms_with_most_spin": [{"atom": "Cu112", "spin": 0.34}, {"atom": "N37", "spin": 0.25, "from_the_added_atom_angstrom": 1.8, "bonds": "N at 1.38, Si at 1.69, Cu at 1.85 Å"}, {"atom": "N45", "spin": 0.2, "from_the_added_atom_angstrom": 2.4, "bonds": "N at 1.38, Si at 1.76, Si at 1.82 Å"}], "other_minima": [{"uncorrected_energy_over_this_in_hse06_ev": 1.17, "unpaired_electrons": 3}, {"uncorrected_energy_over_this_in_hse06_ev": 1.29, "unpaired_electrons": 1}], "unpaired_electrons_tried_in_either_method": [1, 3], "starts": {"HSE06": 6, "r²SCAN": 17}, "largest_force_ev_per_angstrom": 0.026, "relaxed_positions_of_atoms_that_moved_over_0.15_angstrom": {"N16": [9.02, 7.68, 4.42], "N27": [8.66, 7.4, 9.95], "N37": [8.94, 8.27, 7.37], "N45": [7.79, 7.76, 6.8], "N51": [7.46, 6.0, 4.13], "N62": [0.59, 9.07, 9.15], "Si97": [1.27, 10.19, 8.05], "Si107": [1.3, 8.95, 0.21], "Si108": [9.81, 7.74, 8.71], "Cu112": [9.49, 9.05, 5.78]}}, {"charge": "−1", "unpaired_electrons": 2, "carriers": "on or beside the defect", "formation_energy_in_r2scan_ev": 7.16, "correction_included_in_hse06_ev": 0.16, "bonds_of_the_added_Cu": "N at 1.78, N at 1.89, N at 1.95, N at 1.97 Å", "atoms_with_most_spin": [{"atom": "Cu112", "spin": 0.73}, {"atom": "N45", "spin": 0.43, "from_the_added_atom_angstrom": 2.0, "bonds": "Si at 1.68, Si at 1.73, Cu at 1.95 Å"}, {"atom": "N37", "spin": 0.36, "from_the_added_atom_angstrom": 1.8, "bonds": "Si at 1.73, Cu at 1.78, Si at 1.82 Å"}, {"atom": "N61", "spin": 0.18, "from_the_added_atom_angstrom": 1.9, "bonds": "Si at 1.67, Si at 1.71, Cu at 1.89 Å"}], "other_minima": [{"uncorrected_energy_over_this_in_hse06_ev": 0.42, "unpaired_electrons": 0}], "unpaired_electrons_tried_in_either_method": [0, 2], "starts": {"HSE06": 2, "r²SCAN": 23}, "largest_force_ev_per_angstrom": 0.037, "relaxed_positions_of_atoms_that_moved_over_0.15_angstrom": {"N16": [8.97, 7.71, 4.34], "N37": [10.2, 8.76, 7.29], "N51": [7.46, 5.98, 4.09], "N61": [8.05, 10.47, 5.86], "Cu112": [9.08, 8.89, 5.92]}}, {"charge": "−2", "unpaired_electrons": 1, "carriers": "on or beside the defect", "lowest_of_the_charges_tried_at_fermi_levels": "above 1.79 eV and below 3.37 eV", "formation_energy_in_r2scan_ev": 8.61, "correction_included_in_hse06_ev": 0.7, "bonds_of_the_added_Cu": "N at 1.82, N at 1.85, N at 1.92, N at 2.28 Å", "atoms_with_most_spin": [{"atom": "Cu112", "spin": 0.63}, {"atom": "N45", "spin": 0.17, "from_the_added_atom_angstrom": 1.9, "bonds": "Si at 1.65, Si at 1.71, Cu at 1.92 Å"}], "unpaired_electrons_tried_in_either_method": [1], "starts": {"HSE06": 1, "r²SCAN": 15}, "largest_force_ev_per_angstrom": 0.039, "relaxed_positions_of_atoms_that_moved_over_0.15_angstrom": {"N6": [6.76, 1.75, 6.6], "N16": [9.01, 7.71, 4.35], "N37": [10.38, 8.57, 7.24], "N51": [7.4, 6.03, 4.15], "N61": [7.96, 10.58, 5.84], "N62": [0.66, 9.15, 9.55], "Si109": [8.22, 6.56, 5.65], "Cu112": [9.01, 9.09, 6.17]}}, {"charge": "−3", "unpaired_electrons": 0, "carriers": "on or beside the defect", "lowest_of_the_charges_tried_at_fermi_levels": "above 3.37 eV", "formation_energy_in_r2scan_ev": 11.37, "correction_included_in_hse06_ev": 1.72, "bonds_of_the_added_Cu": "N at 1.89, N at 1.94, N at 2.07, N at 2.08 Å", "other_minima": [{"uncorrected_energy_over_this_in_hse06_ev": 0.37, "unpaired_electrons": 2, "carriers": "some trapped elsewhere in the film"}], "unpaired_electrons_tried_in_either_method": [0, 2], "starts": {"HSE06": 2, "r²SCAN": 15}, "largest_force_ev_per_angstrom": 0.016, "relaxed_positions_of_atoms_that_moved_over_0.15_angstrom": {"N4": [-0.05, 11.23, 4.65], "N6": [6.75, 1.73, 6.63], "N16": [9.01, 7.62, 4.32], "N37": [10.35, 8.64, 7.25], "N51": [7.28, 6.04, 4.17], "N61": [8.11, 10.65, 5.92], "N62": [0.66, 9.16, 9.58], "Si73": [5.16, 6.46, 3.79], "Si109": [8.17, 6.55, 5.67], "Cu112": [9.11, 8.98, 5.87]}}]}